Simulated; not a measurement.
{"formula": "SrCu2Sn2", "space_group": "I4/mmm", "property": "relaxed structure and formation energy", "method": {"name": "r²SCAN", "program": "dft", "known_error": "On alloys and other crystals with few anions or none in our tests, it missed measured formation enthalpies by 0.05 eV per atom and volumes by 1.5% on average. Its competing phases and elements may have used any of our builds. Put on one zero, their energies agreed within 0.13 meV per atom in nine of ten, but about one magnetic run in fifty ended in another state."}, "notes": ["A learned potential took the relaxation's first steps, and DFT finished it. No distortion of lower symmetry was looked for, except any that an order of spins or orbitals brings, so the crystal may be unstable against one.", "The values with spin–orbit coupling rest on a further run, with no atom moved. All the others leave it out.", "The hull is built from a list of measured and predicted phases of these elements, in the same method. Most of those were relaxed by a learned potential and then loosely by DFT, which in a few left the potential's cell as it was.", "In our tests the cohesive energies of 22 transition metals missed by 0.4 eV per atom on average, and a compound carries its elements' errors in proportion.", "The states at the Fermi level are averaged over about 0.1 eV.", "The formation energy is relative to fcc Sr (ferromagnetic in r²SCAN, unlike the real metal; the moments lower that metal by about 8 meV per Sr atom), fcc Cu and grey Sn.", "r²SCAN puts grey tin, the reference for Sn, about 0.1 eV per atom too far below white tin, the metal (against the real difference in Mehl et al., arXiv:2010.07168). So a metal's formation energy can be about 0.1 eV too high for each Sn atom, as our fit to measured intermetallics also finds, with a wide scatter. That changes its energy above the hull only where elemental Sn is a competing phase."], "values": {"formation_energy_eV_per_atom": -0.349, "energy_above_hull_meV_per_atom": 25, "cohesive_energy_eV_per_atom": 3.57, "band_gap_eV": 0.0, "states_at_fermi_level_per_eV_per_atom": 0.31, "unenhanced_sommerfeld_coefficient_mJ_per_K2_per_mol_of_atoms": 0.74, "density_g_per_cm3": 6.69, "volume_Å3_per_atom": 22.46, "magnetic_order": "none", "formation_energy_with_spin_orbit_eV_per_atom": -0.349, "band_gap_with_spin_orbit_eV": 0.0, "states_at_fermi_level_with_spin_orbit_per_eV_per_atom": 0.31, "dimensions_of_bonding": 3, "is_polar": false, "nearest_neighbours_Å": {"Cu–Sn": 2.6, "Sr–Sn": 3.51}, "neighbours": {"Sr": "8 Sn at 3.51 Å and 8 Cu at 3.56 Å [2 more Sn at 4.03 Å]", "Cu": "4 Sn at 2.60 Å, 4 Cu at 3.20 Å and 4 Sr at 3.56 Å", "Sn": "4 Cu at 2.60 Å, 1 Sn at 2.91 Å and 4 Sr at 3.51 Å [1 more Sr at 4.03 Å]"}, "lowest_mixture_of_other_formulas": [{"formula": "SrCuSn2", "space_group": "Cmcm", "share_of_atoms": 0.8, "formation_energy_eV_per_atom": -0.466, "structure_is_from": "the Materials Project"}, {"formula": "Cu", "share_of_atoms": 0.2}], "energy_above_that_mixture_meV_per_atom": 24}, "structure": {"cell": {"a": 4.523, "c": 10.979}, "sites": [["Sr", "2a", 0, 0, 0], ["Cu", "4d", 0, 0.5, 0.25], ["Sn", "4e", 0, 0, 0.3674]], "relaxed_in": "r²SCAN", "before_relaxation": {"source": "a calculated one from the Open Quantum Materials Database", "space_group": "I4/mmm", "cell": {"a": 4.527, "c": 11.055}, "sites": [["Sr", "2a", 0, 0, 0], ["Cu", "4d", 0, 0.5, 0.25], ["Sn", "4e", 0, 0, 0.3688]]}}, "notes_on_the_results": {"notes": ["The crystal lies 25 meV per atom above another structure of this formula, one from the Materials Project in space group C2/m. That structure has a formation energy of −0.374 eV per atom and 22.4 Å³ per atom, and is listed with 5 atoms in its primitive cell. On its own mesh of k-points, that structure's gap is zero in r²SCAN. The Materials Project or the COD lists a sample in that space group.", "The relaxed crystal is itself among the listed phases, one built by analogy with a form of SrAg₂Sn₂.", "No lower state came from starting with parallel spins."]}, "run_times": {"relaxation_and_ground_state": ["r²SCAN single point, 5 runs (5 atoms): from 5 s (75 k-points, spin-polarised) to 13 s (864 k-points) on 4 vCPUs (Intel Xeon), summing to 47 s.", "r²SCAN relaxation (5 atoms, 400 k-points, 4 steps): 19 s on 4 vCPUs (Intel Xeon).", "r²SCAN relaxation (5 atoms, 864 k-points, 4 steps): 5 s on 16 vCPUs (AMD EPYC).", "r²SCAN single point with band energies (5 atoms, 400 k-points, bands at 184 k-points): 35 s on 4 vCPUs (Intel Xeon).", "r²SCAN single point with density of states (5 atoms, 243 k-points, 1,944-point k-mesh for the density of states): 17 s on 4 vCPUs (Intel Xeon).", "r²SCAN+SOC single point with density of states (5 atoms, 243 k-points, 1,944-point k-mesh for the density of states): 18 s on 16 vCPUs (Intel Xeon).", "Together these used 14 vCPU-minutes."]}}